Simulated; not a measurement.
{"formula": "MgPdGa3", "space_group": "P2_1/c", "property": "relaxed structure and formation energy", "method": {"name": "r²SCAN", "program": "dft", "known_error": "On alloys and other crystals with few anions or none in our tests, it missed measured formation enthalpies by 0.05 eV per atom and volumes by 1.5% on average. Its competing phases and elements may have used any of our builds. Put on one zero, their energies agreed within 0.13 meV per atom in nine of ten, but about one magnetic run in fifty ended in another state."}, "notes": ["The hull is built from a list of measured and predicted phases of these elements, in the same method. Most of those were relaxed by a learned potential and then loosely by DFT, which in a few left the potential's cell as it was.", "In our tests the cohesive energies of 22 transition metals missed by 0.4 eV per atom on average, and a compound carries its elements' errors in proportion.", "The states at the Fermi level are averaged over about 0.1 eV.", "A label such as Ga1 counts that element's sites, in the structure's order.", "The formation energy is relative to hcp Mg, fcc Pd (ferromagnetic in r²SCAN, unlike the real metal; the moments lower that metal by about 10 meV per Pd atom) and α-Ga."], "structure": {"cell": {"a": 6.286, "b": 6.116, "c": 9.187, "beta": 102.75}, "sites": [["Mg", "4e", 0.1614, 0.0474, 0.2471], ["Pd", "4e", 0.4505, 0.7533, 0.6708], ["Ga", "4e", 0.0539, 0.712, 0.0198], ["Ga", "4e", 0.2987, 0.5529, 0.3813], ["Ga", "4e", 0.3686, 0.1461, 0.5602]], "relaxed_in": "r²SCAN", "before_relaxation": {"source": "a calculated one from the Alexandria database", "space_group": "P2_1/c", "cell": {"a": 6.728, "b": 5.796, "c": 9.379, "beta": 105.24}, "sites": [["Mg", "4e", 0.1688, 0.0542, 0.256], ["Pd", "4e", 0.4507, 0.7405, 0.6635], ["Ga", "4e", 0.0562, 0.7228, 0.0202], ["Ga", "4e", 0.2747, 0.5597, 0.3597], ["Ga", "4e", 0.3707, 0.1639, 0.5597]]}}, "values": {"formation_energy_eV_per_atom": -0.303, "energy_above_hull_meV_per_atom": 78, "cohesive_energy_eV_per_atom": 3.17, "band_gap_eV": 0.0, "states_at_fermi_level_per_eV_per_atom": 0.3, "unenhanced_sommerfeld_coefficient_mJ_per_K2_per_mol_of_atoms": 0.7, "density_g_per_cm3": 6.55, "volume_Å3_per_atom": 17.23, "magnetic_order": "none", "dimensions_of_bonding": 3, "is_polar": false, "nearest_neighbours_Å": {"Pd–Ga": 2.56, "Mg–Pd": 2.68}, "neighbours": {"Mg": "2 Pd at 2.68 and 2.78 Å and 10 Ga at 2.87 to 3.37 Å", "Pd": "7 Ga at 2.56 to 2.89 Å and 2 Mg at 2.68 and 2.78 Å", "Ga1": "1 Pd at 2.58 Å, 5 Ga (4 at 2.63 to 2.92 and 1 at 3.31 Å) and 4 Mg at 2.90 to 3.16 Å", "Ga2": "3 Pd (1 at 2.56, 1 at 2.62 and 1 at 2.89 Å), 6 Ga at 2.63 to 3.31 Å and 3 Mg (1 at 2.87, 1 at 3.31 and 1 at 3.37 Å)", "Ga3": "3 Pd (1 at 2.57, 1 at 2.61 and 1 at 2.69 Å), 5 Ga at 2.63 to 2.96 Å and 2 Mg at 2.95 and 3.02 Å"}, "shortest_distances_of_other_pairs_Å": {"Pd–Pd": 3.38, "Mg–Mg": 3.68}, "lowest_mixture_of_other_formulas": [{"formula": "MgPdGa2", "space_group": "Cmcm", "share_of_atoms": 0.8, "formation_energy_eV_per_atom": -0.476, "structure_is_from": "OQMD"}, {"formula": "Ga", "share_of_atoms": 0.2}], "energy_above_that_mixture_meV_per_atom": 78}, "notes_on_the_results": {"notes": ["DFT reaches this structure both by itself and after a learned potential has taken the relaxation's first steps. No distortion of lower symmetry was looked for, except any that an order of spins or orbitals brings, so the crystal may be unstable against one.", "Another structure of this formula, one built by analogy with a form of SrPdGa₃, in space group Cmcm, lies 12 meV per atom above the crystal.", "No lower state came from starting with parallel or opposed spins.", "Its electrons could fill whole bands, but these overlap the next by at least 0.97 eV."]}, "run_times": {"relaxation_and_ground_state": ["The learned potential PET-MAD, first guess at the structure, which DFT may not use (20 atoms): 12 s on 4 vCPUs (Intel Xeon).", "r²SCAN single point, 2 runs (20 atoms, spin-polarised): 43 s (24 k-points) and 51 s (36 k-points) on 4 vCPUs (Intel Xeon).", "r²SCAN single point, 10 runs: from 12 s (20 atoms, 96 k-points, light settings) to 50 s (40 atoms, 48 k-points, spin-polarised, light settings) on 16 vCPUs (Intel Xeon), summing to 4.8 min.", "r²SCAN relaxation, 3 runs (20 atoms): from 16 s (48 k-points, 5 steps) to 55 s (120 k-points, 10 steps) on 16 vCPUs (Intel Xeon), summing to 99 s.", "r²SCAN single point with band energies (20 atoms, 150 k-points, bands at 216 k-points): 55 s on 16 vCPUs (Intel Xeon).", "Together these used 2.1 vCPU-hours."]}}